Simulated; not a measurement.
{"material": "amorphous Ta₆₂Hf₂₈Zr₁₀ oxide", "family": "amorphous high-κ oxides", "design": {"base": "Ta", "second": "Hf", "second_percent": 28, "third": "Zr", "third_percent": 10, "fourth": null, "fourth_percent": 0, "nitrogen": 0}, "nominal_atomic_percent": {"Hf": 8.46, "O": 69.79, "Ta": 18.73, "Zr": 3.02}, "method": "One cell of this glass, which learned potentials quenched from the melt and DFT then relaxed. One cell's values scatter about the glass's. Springs kept the hot anions from pairing. So fast a quench leaves more disorder than a real glass has, and the composition may really crystallise or unmix. VASP then calculated the cells in r²SCAN+rVV10 at one k-point, without spin. A cell counts as relaxed if no force is over 0.15 eV/Å. A learned potential proposes how the ions follow a strain or a field, and directions in which it slides are pinned. That can leave one cell's modulus a fifth too high. The moduli are Voigt's averages, an upper bound. Neighbours are counted within 1.32 times the cation's usual distance to its three nearest anions, and their means are over the cations. The mean bond length averages each kind of bond's median. The formation energy is from the elements' crystals and molecules, whose runs had their own cutoff and k-meshes, with no correction. The electrons' responses are plain r²SCAN's. The spectrum is of independent electrons on a finer mesh, with the empty bands raised by HSE06's shift. Tauc's line is fitted where α is 30,000 to 200,000 per cm, and no gap is given where it ends well below the cells' lowest transitions. The index is at 633 nm, from ε∞ in a finite field, with that spectrum's dispersion.", "check_against_measurements": {"summary": "Against measurements on dense films and bulk glasses of oxides and oxynitrides, this method's mean error, and its root-mean-square error in a change, were: density 1% low and 5% (45 cases); Young's modulus 18% low and 21% (29 cases); index 1% high and 3% (34 cases); dielectric constant κ 3% low and 37% (76 cases); Tauc gap 13% low and 23% (31 cases, and 1 with no value). Over amorphous materials of all sorts, they were 1% high and 2% for 50 bond lengths, and 1% high and 13% for 53 coordination numbers. No formation energy or thermal conductivity was compared.", "properties": {"density": {"bar": "met", "least_change_taken_as_resolved": "12%"}, "Young's modulus": {"bar": "missed, with an error in a change of 21% (23% among films), against a bar of 11% and 64% for predicting no change", "least_change_taken_as_resolved": "26%"}, "refractive index": {"bar": "missed, with an error in a change of 4.1% among films, against a bar of 3.5% and 19% for predicting no change", "least_change_taken_as_resolved": "7%"}, "dielectric constant κ": {"bar": "missed, with an error in a change of 37% (45% among films), against a bar of 15% and 90% for predicting no change", "least_change_taken_as_resolved": "57%"}, "Tauc gap": {"bar": "missed, with an error in a change of 23%, against a bar of 9% and 39% for predicting no change", "least_change_taken_as_resolved": "26%"}, "mean bond length": {"bar": "missed, with an error in a change of 2.7% among films, against a bar of 2% and 22% for predicting no change", "least_change_taken_as_resolved": "4%"}, "mean coordination number": {"bar": "missed, with an error in a change of 13% (15% among films), against a bar of 10% and 69% for predicting no change", "least_change_taken_as_resolved": "17%"}}}, "atoms_in_the_cell": {"Hf": 9, "O": 69, "Ta": 18, "Zr": 3}, "density_g_per_cm3": 7.629, "youngs_modulus_gpa": 101.654, "mean_coordination": 5.833, "mean_bond_length_angstrom": 2.01, "formation_energy_ev_per_atom": -3.265, "bulk_modulus_gpa": 88.102, "shear_modulus_gpa": 38.867, "failures": [], "structure_from_the_learned_potential": {"cubic_cell_side_angstrom": 11.109, "positions_angstrom": {"Hf": [[7.664, 6.895, 2.708], [4.423, 1.42, 4.174], [2.453, 4.845, 4.621], [8.979, 3.103, 10.934], [7.348, 3.241, 2.539], [10.879, 1.359, 2.822], [2.586, 2.628, 1.725], [8.773, 4.93, 7.494], [4.286, 4.008, 10.218]], "O": [[10.588, 5.71, 7.131], [4.048, 4.327, 5.792], [8.019, 9.36, 5.94], [2.971, 3.064, 3.66], [9.082, 4.093, 1.538], [0.889, 6.732, 2.818], [6.396, 0.421, 8.265], [3.407, 1.54, 5.917], [4.738, 9.66, 1.606], [1.355, 1.801, 8.159], [5.439, 6.64, 6.414], [5.873, 5.11, 0.094], [2.623, 5.156, 9.943], [8.367, 1.567, 9.61], [5.792, 0.206, 5.402], [4.024, 3.499, 8.174], [0.576, 8.955, 7.397], [8.576, 6.535, 6.031], [0.583, 10.943, 9.497], [3.859, 4.149, 1.164], [0.939, 7.918, 10.268], [10.533, 10.388, 3.043], [5.897, 7.366, 1.65], [2.427, 6.997, 8.008], [11.079, 1.672, 4.9], [9.458, 10.625, 8.158], [1.572, 3.829, 6.244], [6.144, 9.114, 7.447], [3.903, 8.438, 9.514], [1.573, 0.819, 2.115], [6.563, 5.136, 2.646], [6.885, 4.1, 6.912], [6.074, 2.408, 3.722], [10.183, 8.168, 1.728], [8.955, 2.36, 3.575], [9.334, 5.962, 3.402], [9.735, 7.677, 9.171], [7.482, 6.507, 8.171], [2.672, 2.394, 10.676], [0.599, 3.177, 2.038], [3.568, 10.719, 3.864], [10.719, 2.554, 10.203], [1.538, 6.474, 5.577], [9.733, 2.906, 7.431], [11.023, 5.754, 0.356], [9.927, 9.51, 10.784], [10.469, 7.87, 4.8], [1.816, 9.196, 2.085], [7.376, 10.806, 0.517], [2.821, 10.747, 0.042], [5.508, 10.37, 10.238], [8.343, 1.119, 6.071], [5.277, 5.467, 8.984], [3.504, 9.206, 6.978], [7.71, 8.919, 1.972], [6.838, 7.565, 4.356], [8.358, 4.58, 9.615], [9.205, 4.323, 5.457], [8.388, 6.647, 0.329], [3.584, 0.283, 8.564], [1.702, 8.934, 4.747], [3.697, 5.884, 3.339], [9.701, 1.068, 1.245], [0.382, 4.668, 4.2], [6.469, 7.946, 10.281], [7.253, 2.364, 0.731], [3.554, 6.846, 0.567], [5.346, 2.231, 10.15], [4.07, 1.293, 2.044]], "Ta": [[7.009, 6.15, 10.003], [6.635, 0.942, 10.193], [7.116, 7.669, 6.198], [10.184, 7.355, 11.077], [4.641, 5.883, 1.75], [2.289, 0.739, 9.826], [10.509, 6.034, 5.272], [2.57, 7.014, 9.901], [3.1, 10.56, 2.094], [5.262, 4.913, 7.106], [0.494, 8.484, 3.297], [9.509, 2.458, 5.434], [7.091, 10.906, 6.566], [10.581, 9.376, 8.896], [6.222, 9.152, 0.671], [2.656, 2.69, 7.097], [1.996, 8.169, 6.48], [4.649, 9.739, 8.461]], "Zr": [[10.801, 5.027, 2.262], [9.271, 10.199, 1.411], [10.346, 1.453, 8.672]]}}, "structure_relaxed_by_dft": {"cubic_cell_side_angstrom": 11.075, "positions_angstrom": {"Hf": [[7.657, 6.881, 2.664], [4.411, 1.396, 4.153], [2.451, 4.805, 4.612], [9.019, 3.015, 10.937], [7.325, 3.247, 2.517], [10.852, 1.365, 2.834], [2.574, 2.607, 1.707], [8.769, 4.93, 7.485], [4.255, 4.005, 10.196]], "O": [[10.595, 5.695, 7.118], [4.032, 4.27, 5.797], [7.989, 9.327, 5.876], [2.961, 3.037, 3.644], [9.049, 4.09, 1.528], [0.857, 6.724, 2.852], [6.368, 0.433, 8.245], [3.389, 1.508, 5.886], [4.689, 9.583, 1.563], [1.34, 1.786, 8.107], [5.399, 6.621, 6.395], [5.859, 5.079, 0.11], [2.585, 5.14, 9.913], [8.348, 1.575, 9.549], [5.806, 0.237, 5.386], [4.02, 3.498, 8.163], [0.565, 8.909, 7.366], [8.587, 6.546, 6.045], [0.538, 10.876, 9.415], [3.841, 4.138, 1.182], [0.914, 7.908, 10.205], [10.487, 10.376, 3.04], [5.889, 7.345, 1.626], [2.457, 6.974, 7.971], [11.069, 1.679, 4.888], [9.353, 10.551, 8.106], [1.554, 3.811, 6.223], [6.145, 9.097, 7.436], [3.903, 8.418, 9.498], [1.567, 0.81, 2.155], [6.532, 5.127, 2.641], [6.89, 4.066, 6.905], [6.058, 2.388, 3.681], [10.126, 8.165, 1.745], [8.934, 2.378, 3.563], [9.305, 5.954, 3.407], [9.653, 7.614, 9.161], [7.429, 6.472, 8.137], [2.641, 2.407, 10.643], [0.592, 3.164, 2.01], [3.601, 10.646, 3.852], [10.736, 2.463, 10.138], [1.557, 6.46, 5.541], [9.721, 2.94, 7.41], [11.021, 5.747, 0.368], [9.882, 9.474, 10.746], [10.426, 7.892, 4.814], [1.787, 9.162, 2.064], [7.371, 10.773, 0.489], [2.752, 10.739, 0.04], [5.478, 10.363, 10.221], [8.37, 1.124, 6.077], [5.261, 5.459, 8.977], [3.499, 9.212, 6.964], [7.669, 8.916, 1.983], [6.833, 7.508, 4.334], [8.369, 4.559, 9.622], [9.182, 4.354, 5.442], [8.365, 6.62, 0.373], [3.565, 0.314, 8.555], [1.704, 8.947, 4.735], [3.699, 5.876, 3.361], [9.667, 1.109, 1.226], [0.381, 4.633, 4.191], [6.49, 7.912, 10.237], [7.238, 2.338, 0.723], [3.528, 6.809, 0.567], [5.304, 2.242, 10.134], [4.06, 1.27, 2.015]], "Ta": [[7.011, 6.091, 9.982], [6.61, 0.964, 10.173], [7.086, 7.64, 6.176], [10.158, 7.34, 11.061], [4.635, 5.862, 1.766], [2.226, 0.761, 9.778], [10.493, 6.046, 5.261], [2.559, 6.999, 9.874], [3.095, 10.512, 2.078], [5.264, 4.889, 7.099], [0.477, 8.499, 3.308], [9.502, 2.489, 5.419], [7.099, 10.874, 6.554], [10.504, 9.31, 8.846], [6.204, 9.117, 0.642], [2.666, 2.682, 7.066], [2.008, 8.151, 6.455], [4.641, 9.737, 8.442]], "Zr": [[10.768, 5.014, 2.27], [9.224, 10.182, 1.404], [10.287, 1.412, 8.585]]}}, "run_times": ["melt and quench on the learned potential PET-MAD-S 1.6 (with VASP's single points, to correct its pressure), 6 runs (96 to 103 atoms): 6,347 to 7,674 s each on 4 vCPUs (AMD EPYC).", "r²SCAN+rVV10 relaxation in VASP, 6 runs (96 to 103 atoms): 267 to 2,625 s each on 16 vCPUs (AMD EPYC, Intel Xeon).", "r²SCAN response to a field in VASP, 4 runs (96 to 103 atoms): 1,838 to 2,195 s each on 16 vCPUs (AMD EPYC).", "r²SCAN+rVV10 force constants in VASP, 4 runs (96 to 103 atoms): 531 to 863 s each on 16 vCPUs (AMD EPYC).", "r²SCAN+rVV10 elastic constants in VASP, 6 runs (96 to 103 atoms): 1,015 to 1,572 s each on 16 vCPUs (AMD EPYC, Intel Xeon).", "HSE06 levels in VASP, 4 runs (96 to 103 atoms): 235 to 398 s each on 16 vCPUs (AMD EPYC, Intel Xeon).", "r²SCAN optical spectrum in VASP, 4 runs (96 to 103 atoms): 697 to 899 s each on 16 vCPUs (AMD EPYC)."]}